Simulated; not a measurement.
{"material": "amorphous SiO₂/largely crystalline HfO₂ with an oxide layer of 75% Nb and 25% Sr", "family": "dipole layers between amorphous silica and largely crystalline hafnia", "design": {"dopant": "Sr", "codopant": "Nb", "share": 75}, "added_cations_1e14_per_cm2": {"Nb": 5.44, "Sr": 1.81}, "method": "Learned potentials made this structure. NEP89 quenched the two films, and PET-MAD relaxed them, and then, with every mass set to 25 u, melted the middle of the stack at 5000 K, held it at 3200 K for 4.5 ps, cooled it to 1400 K in 9 ps and then to 100 K, and relaxed it. r²SCAN at 500 eV (PAW, Γ point, dipole correction) then relaxed it for up to 12 steps, towards 0.12 eV/Å. Atoms tagged 0 stayed where the potentials put them, and those tagged 2 moved as one body. The undoped stacks' and crystalline oxides' values were calculated beforehand in the DFT code, with the same PAW files. A threshold shift is the vacuum step of a blank, which is the same stack with a layer of HfO₂, less this stack's.", "check_against_measurements": "This method missed its check: for six elements, differences between mean shifts were 0.32 V off, where 0.25 was allowed and predicting no change gives 0.44. That supports a large change's direction, and not its size. The other quantities are unchecked. No measured shift was compared for Nb. Measured with Sr alone, in other stacks: the most negative of five caps of unknown dose (Kirsch et al., Applied Physics Letters, 2008), whose shifts were 0.25 to 0.6 V in size (Sivasubramani et al., VLSI Symposium 2007).", "limits": "There is no silicon channel, gate metal or fixed charge, and the layer was put at the interface by hand. The potentials have no explicit long-range electrostatics. PET-MAD's energies favour large dipoles more than r²SCAN's do, so it probably exaggerates differences between layers. The slab's free faces can set its gap. The melt's height is fixed by an assumed volume for each oxide, which the added thickness mostly repeats.", "note": "This is one small glass. Its step scatters from glass to glass by 0.6 to 1.2 V, depending on the layer, so only the mean of many is a prediction. A state's shares are as the DFT code divides it among the atoms, and another division would give other shares.", "zero_of_the_shifts": "The blank only adds HfO₂ to HfO₂, which should shift nothing, yet its vacuum step lies 0.26 ± 0.05 V from that of the stack with no layer, for an unknown cause. So the zero of these shifts is unsure by about that much, and those from the blank were mostly more negative than the measured ones.", "threshold_shift_of_all_cells_V": {"mean": -0.516, "standard_error": 0.071, "cells": 128, "mean_from_the_stack_with_no_layer": -0.252}, "r2SCAN": {"vacuum_step_hafnia_less_silica_eV": -1.839, "slab_gap_eV": 3.727, "highest_filled_state_shares": {"Si": 0.0, "O": 0.96, "Hf": 0.02, "Sr": 0.0, "Nb": 0.02}, "lowest_empty_state_shares": {"Si": 0.0, "O": 0.3, "Hf": 0.04, "Sr": 0.0, "Nb": 0.65}, "threshold_shift_V": 0.295, "largest_force_left_eV_per_angstrom": 0.099, "dopants": {"Nb": {"effective_coordination_number": 4.34, "oxygen_bond_angstrom": 1.888, "share_of_its_oxygens_on_Si": 0.08, "share_of_its_oxygens_on_Hf": 0.72}, "Sr": {"effective_coordination_number": 5.39, "oxygen_bond_angstrom": 2.604, "share_of_its_oxygens_on_Si": 0.08, "share_of_its_oxygens_on_Hf": 0.62}}, "Si_O_Si_bridges": 47, "oxygens_on_one_Si": 3, "O_O_bonds": 0}, "structure_from_the_learned_potentials": {"cell_angstrom": [10.5, 10.5, 30.0], "elements": "Si O Si Si Si O O O O Si O O Si O O O O O Si O O Si O O Si Si O Si O Si O O O O Si O O Si O Si O O O Si Si O Si Si Si O Si O O O Si O O O O O O O O Si O O O O O Si O O Hf O Hf O O O O O O Hf O O O Hf Hf O Hf O O Hf Hf Hf O O Hf O Hf O O Hf Hf Hf O Hf O O O Hf O O Hf Hf Hf O O O O O O Hf O O Hf O O O O O O O O O O Hf O O Hf Hf O O O O O O Sr Nb O O O Nb O O Nb O O Sr O O O Nb O O Nb O Nb O O", "tags": "0000100111000100000111001101100111011011100001101100001110011011110010002212121222122121222221112111211221222211221221211221112222211111121111111111111111111111111111111", "positions_angstrom": [[8.664, 9.329, 6.455], [10.185, 8.838, 6.394], [7.684, 6.596, 6.308], [7.259, 2.282, 8.734], [7.876, 8.851, 11.795], [2.057, 10.131, 6.376], [5.978, 1.662, 7.94], [2.624, 5.45, 11.292], [4.397, 6.787, 12.656], [2.806, 2.385, 9.289], [9.453, 3.037, 5.461], [3.985, 9.291, 7.851], [4.941, 5.082, 6.481], [10.167, 10.379, 9.618], [10.035, 4.465, 7.71], [1.264, 8.725, 8.44], [8.048, 9.364, 7.975], [1.68, 3.224, 8.507], [7.469, 8.053, 8.775], [3.795, 9.824, 12.548], [3.683, 7.446, 10.027], [2.149, 9.934, 12.686], [6.226, 5.941, 5.965], [8.746, 0.332, 5.845], [5.274, 4.36, 9.393], [3.988, 6.312, 11.179], [8.416, 2.32, 7.619], [9.199, 0.749, 10.591], [4.175, 3.192, 9.52], [5.539, 1.998, 6.395], [4.389, 0.881, 6.124], [0.321, 6.114, 12.545], [0.094, 7.942, 10.68], [7.881, 1.378, 9.91], [3.386, 0.126, 7.166], [2.253, 2.041, 10.748], [0.416, 4.891, 10.154], [2.026, 5.938, 6.329], [8.651, 10.272, 11.755], [5.155, 10.067, 11.734], [6.761, 3.702, 9.334], [6.88, 1.986, 5.472], [7.811, 8.13, 5.707], [4.512, 8.522, 9.153], [0.859, 4.606, 8.624], [10.099, 1.911, 11.249], [1.09, 2.1, 11.857], [1.22, 8.806, 6.818], [1.118, 5.021, 11.616], [5.194, 5.363, 10.641], [9.922, 4.499, 6.081], [8.8, 5.603, 5.686], [1.813, 5.718, 7.93], [5.887, 7.891, 8.634], [10.409, 7.669, 12.264], [1.061, 3.623, 12.447], [6.378, 9.128, 12.347], [4.932, 5.23, 8.085], [3.539, 5.602, 5.863], [1.863, 9.739, 10.996], [1.465, 0.933, 12.907], [0.9, 5.006, 5.565], [4.961, 9.721, 10.18], [0.782, 9.217, 9.911], [7.825, 8.153, 10.333], [8.852, 7.896, 12.701], [4.967, 3.49, 6.17], [1.839, 7.519, 6.076], [0.908, 8.7, 13.112], [8.409, 1.913, 6.048], [7.998, 6.759, 7.923], [3.024, 1.074, 8.409], [6.164, 5.278, 23.013], [7.276, 3.528, 22.722], [4.566, 0.216, 20.455], [9.998, 0.026, 22.525], [1.639, 5.45, 17.027], [7.607, 1.779, 24.536], [5.746, 3.594, 18.87], [4.798, 1.776, 24.488], [9.996, 3.521, 22.521], [3.5, 0.025, 24.111], [5.776, 10.441, 18.841], [2.028, 0.025, 22.72], [7.278, 0.03, 22.723], [7.199, 8.987, 19.207], [0.913, 1.775, 23.002], [4.648, 3.921, 13.24], [0.914, 8.775, 23.004], [2.356, 8.776, 24.534], [2.355, 1.778, 24.528], [8.752, 3.526, 24.11], [0.914, 5.274, 23.003], [7.201, 5.082, 19.31], [5.954, 1.787, 20.816], [3.126, 9.474, 19.799], [6.165, 8.78, 23.011], [2.308, 2.337, 16.352], [4.515, 6.828, 20.366], [0.653, 5.333, 20.874], [4.748, 0.028, 22.528], [9.609, 7.068, 20.446], [7.854, 4.058, 15.649], [8.752, 0.028, 24.111], [7.609, 5.277, 24.539], [9.91, 10.467, 20.362], [10.05, 1.776, 24.481], [4.799, 5.277, 24.487], [2.027, 7.025, 22.721], [6.162, 1.779, 23.012], [0.192, 7.231, 15.345], [0.668, 8.771, 20.829], [3.501, 7.025, 24.113], [3.498, 3.525, 24.112], [6.821, 1.835, 18.52], [9.995, 7.024, 22.521], [4.798, 8.775, 24.484], [7.983, 7.075, 19.162], [2.355, 5.275, 24.533], [7.8, 2.457, 16.84], [3.38, 1.764, 20.41], [8.754, 7.026, 24.112], [7.608, 8.782, 24.538], [0.177, 1.769, 20.841], [9.877, 3.613, 20.407], [8.612, 8.89, 20.702], [4.747, 7.026, 22.528], [10.05, 5.274, 24.478], [4.747, 3.526, 22.529], [2.027, 3.527, 22.716], [10.05, 8.771, 24.48], [3.163, 3.814, 18.672], [5.884, 5.316, 20.889], [5.765, 8.636, 20.721], [10.341, 10.274, 15.741], [1.798, 5.309, 19.145], [3.326, 5.199, 20.69], [7.276, 7.029, 22.728], [4.409, 3.447, 20.41], [4.482, 5.647, 14.313], [5.504, 6.439, 18.583], [4.601, 7.239, 15.784], [2.453, 9.792, 14.483], [4.562, 4.415, 16.04], [7.466, 5.264, 17.271], [8.656, 5.279, 20.723], [4.418, 9.963, 16.095], [3.807, 3.052, 17.042], [7.267, 3.024, 14.023], [5.015, 1.662, 17.323], [8.181, 3.162, 19.435], [0.881, 5.486, 15.419], [6.568, 5.739, 15.02], [0.544, 10.256, 18.714], [5.63, 2.358, 13.388], [6.78, 8.437, 17.116], [8.303, 0.324, 19.065], [0.003, 1.896, 17.091], [2.416, 5.457, 14.404], [9.856, 4.251, 15.468], [2.936, 7.093, 19.106], [1.013, 9.017, 15.394], [0.425, 7.106, 18.884], [2.053, 8.867, 17.017], [6.124, 6.747, 16.743], [4.946, 1.358, 14.67], [1.666, 8.688, 18.948], [5.606, 1.134, 11.902], [0.397, 3.828, 18.755]]}, "structure_after_r2SCAN": {"cell_angstrom": [10.5, 10.5, 30.0], "elements": "Si O Si Si Si O O O O Si O O Si O O O O O Si O O Si O O Si Si O Si O Si O O O O Si O O Si O Si O O O Si Si O Si Si Si O Si O O O Si O O O O O O O O Si O O O O O Si O O Hf O Hf O O O O O O Hf O O O Hf Hf O Hf O O Hf Hf Hf O O Hf O Hf O O Hf Hf Hf O Hf O O O Hf O O Hf Hf Hf O O O O O O Hf O O Hf O O O O O O O O O O Hf O O Hf Hf O O O O O O Sr Nb O O O Nb O O Nb O O Sr O O O Nb O O Nb O Nb O O", "tags": "0000100111000100000111001101100111011011100001101100001110011011110010002212121222122121222221112111211221222211221221211221112222211111121111111111111111111111111111111", "positions_angstrom": [[8.664, 9.329, 6.455], [10.185, 8.838, 6.394], [7.684, 6.596, 6.308], [7.259, 2.282, 8.734], [7.841, 8.852, 11.796], [2.057, 10.131, 6.376], [5.978, 1.662, 7.94], [2.576, 5.444, 11.252], [4.298, 6.818, 12.613], [2.806, 2.385, 9.286], [9.453, 3.037, 5.461], [3.985, 9.291, 7.851], [4.941, 5.082, 6.481], [10.149, 10.356, 9.629], [10.035, 4.465, 7.71], [1.264, 8.725, 8.44], [8.048, 9.364, 7.975], [1.68, 3.224, 8.507], [7.469, 8.053, 8.775], [3.76, 9.788, 12.584], [3.657, 7.43, 9.981], [2.105, 9.898, 12.69], [6.226, 5.941, 5.965], [8.746, 0.332, 5.845], [5.269, 4.36, 9.392], [3.942, 6.305, 11.136], [8.416, 2.32, 7.619], [9.18, 0.734, 10.593], [4.177, 3.185, 9.528], [5.539, 1.998, 6.395], [4.389, 0.881, 6.124], [0.25, 6.075, 12.523], [0.064, 7.91, 10.656], [7.868, 1.367, 9.908], [3.386, 0.126, 7.166], [2.244, 2.024, 10.74], [0.376, 4.866, 10.144], [2.026, 5.938, 6.329], [8.629, 10.265, 11.765], [5.108, 10.045, 11.747], [6.758, 3.704, 9.332], [6.88, 1.986, 5.472], [7.811, 8.13, 5.707], [4.512, 8.522, 9.153], [0.859, 4.606, 8.624], [10.081, 1.901, 11.238], [1.073, 2.081, 11.839], [1.22, 8.806, 6.818], [1.081, 4.996, 11.6], [5.171, 5.363, 10.642], [9.922, 4.499, 6.081], [8.8, 5.603, 5.686], [1.813, 5.718, 7.93], [5.887, 7.891, 8.634], [10.351, 7.633, 12.234], [1.044, 3.602, 12.437], [6.345, 9.126, 12.357], [4.932, 5.23, 8.085], [3.539, 5.602, 5.863], [1.847, 9.696, 10.998], [1.434, 0.908, 12.882], [0.9, 5.006, 5.565], [4.924, 9.702, 10.196], [0.764, 9.193, 9.91], [7.807, 8.165, 10.332], [8.801, 7.87, 12.685], [4.967, 3.49, 6.17], [1.839, 7.519, 6.076], [0.843, 8.66, 13.08], [8.409, 1.913, 6.048], [7.998, 6.759, 7.923], [3.024, 1.074, 8.409], [5.731, 5.193, 22.908], [6.843, 3.443, 22.618], [4.18, 0.108, 20.344], [9.564, -0.059, 22.42], [1.316, 5.358, 16.917], [7.174, 1.694, 24.432], [5.361, 3.51, 18.767], [4.365, 1.691, 24.384], [9.563, 3.436, 22.416], [3.067, -0.06, 24.007], [5.388, 10.338, 18.73], [1.595, -0.06, 22.615], [6.844, -0.055, 22.618], [6.829, 8.899, 19.128], [0.479, 1.69, 22.897], [4.473, 3.924, 13.146], [0.481, 8.69, 22.9], [1.923, 8.692, 24.43], [1.922, 1.693, 24.423], [8.319, 3.441, 24.005], [0.481, 5.189, 22.898], [6.811, 5.002, 19.25], [5.539, 1.703, 20.726], [2.789, 9.198, 19.911], [5.732, 8.695, 22.906], [2.047, 2.409, 16.144], [4.1, 6.779, 20.248], [0.26, 5.248, 20.759], [4.315, -0.057, 22.424], [9.233, 6.977, 20.34], [7.625, 4.02, 15.589], [8.318, -0.057, 24.007], [7.176, 5.192, 24.434], [9.545, 10.378, 20.249], [9.617, 1.692, 24.376], [4.365, 5.192, 24.382], [1.593, 6.94, 22.616], [5.729, 1.694, 22.907], [0.002, 7.204, 15.233], [0.272, 8.671, 20.739], [3.068, 6.94, 24.008], [3.065, 3.44, 24.007], [6.478, 1.758, 18.405], [9.562, 6.94, 22.416], [4.365, 8.69, 24.38], [7.621, 6.985, 19.071], [1.922, 5.19, 24.428], [7.524, 2.404, 16.774], [2.992, 1.646, 20.242], [8.321, 6.941, 24.008], [7.175, 8.697, 24.433], [-0.213, 1.685, 20.746], [9.487, 3.528, 20.303], [8.248, 8.803, 20.598], [4.314, 6.941, 22.423], [9.617, 5.189, 24.373], [4.314, 3.441, 22.424], [1.594, 3.442, 22.611], [9.617, 8.686, 24.376], [2.791, 3.703, 18.549], [5.463, 5.248, 20.787], [5.412, 8.549, 20.647], [10.148, 10.222, 15.612], [1.427, 5.195, 19.025], [2.933, 5.112, 20.564], [6.843, 6.944, 22.623], [4.01, 3.346, 20.297], [4.292, 5.623, 14.224], [5.157, 6.416, 18.494], [4.378, 7.205, 15.69], [2.334, 9.755, 14.473], [4.354, 4.425, 15.998], [7.144, 5.171, 17.226], [8.27, 5.194, 20.641], [4.319, 9.899, 15.958], [3.54, 3.036, 16.917], [7.084, 2.986, 13.966], [4.705, 1.597, 17.201], [7.776, 3.08, 19.379], [0.65, 5.446, 15.274], [6.36, 5.698, 14.951], [0.233, 10.171, 18.639], [5.45, 2.358, 13.32], [6.509, 8.388, 17.024], [7.926, 0.24, 18.982], [-0.22, 1.842, 16.945], [2.245, 5.435, 14.342], [9.603, 4.236, 15.342], [2.566, 6.952, 18.922], [0.845, 8.977, 15.328], [0.064, 7.042, 18.775], [1.807, 8.838, 16.994], [5.866, 6.681, 16.675], [4.723, 1.386, 14.594], [1.324, 8.572, 18.887], [5.534, 1.117, 11.865], [0.007, 3.731, 18.645]]}, "run_times": ["melt and quench of 2 cells with the learned potential PET-MAD, 64 runs (169 atoms): 2,205 to 4,944 s each on 4 vCPUs (AMD EPYC, Intel Xeon).", "r²SCAN relaxation, 128 runs (169 atoms): 111 to 1,099 s each on 16 vCPUs (AMD EPYC, Intel Xeon).", "HSE06 single point, 4 runs (169 atoms): 455 to 618 s each on 16 vCPUs (AMD EPYC)."]}